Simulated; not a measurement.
{"formula": "Cu4CdZnSn2S8", "space_group": "P-42m", "property": "self-trapping of a carrier as a small polaron", "of": {"carrier": "hole"}, "method": {"name": "r²SCAN supercell at one k-point, searched from several distortions in PBEsol, with the carrier's self-interaction avoided by taking its energy from an orbital of the distorted, neutral cell and its forces from a run with a twentieth of it", "program": "VASP 6.6.1, with our DFT code for the permittivities", "known_error": "In 34 cases in oxides and halides, of which only three were free holes, it agreed with measurement on whether a carrier traps itself."}, "notes": ["A starting distortion around a single atom was calculated for Cu and S, and for no other element.", "Only a few of the crystal's bonds and sites were distorted, so a trap elsewhere isn't ruled out.", "The values leave out spin–orbit coupling.", "The remaining notes are on the crystal's structure and ground state.", "r²SCAN puts Cu's and Ag's filled d levels too high, so such a compound's gap is typically 0.6 to 1.1 eV too narrow, and can close."], "structure": {"cell": {"a": 5.488, "c": 10.894}, "sites": [["Cu", "4m", 0, 0.5, 0.256], ["Cd", "1a", 0, 0, 0], ["Zn", "1b", 0.5, 0.5, 0.5], ["Sn", "1c", 0, 0, 0.5], ["Sn", "1d", 0.5, 0.5, 0], ["S", "4n", 0.2569, 0.2569, 0.142], ["S", "4n", 0.2558, 0.2558, 0.6303]], "relaxed_in": "r²SCAN", "starting_structure": "a calculated one from the Materials Project"}, "values": {"trapping_energy_eV": 0.0}, "ground_state": {"method": "r²SCAN", "program": "our DFT code", "energy_above_hull_meV_per_atom": 10, "magnetic_order": "none"}, "notes_on_the_results": {"notes": ["The supercell has 64 atoms, and its images lie 11.0 Å apart. In that cell, at one mean-value k-point, away from Γ, VASP relaxed six starting distortions with PBEsol, in which none bound the hole, and then the likeliest of them with r²SCAN. In r²SCAN, at that k-point, the undistorted cell's highest filled orbital is 67% on Cu and 30% on S, counting only what lies within spheres about the atoms.", "No self-trapped hole was found. From the likeliest starting structure it spread too far to count as localised in both functionals, even when the forces that it exerts on the atoms were artificially increased. So the trapping energy is given as 0. A large polaron, wider than the cell, isn't ruled out."]}, "run_times": {"this_property": ["Our DFT code, r²SCAN single point (16 atoms, 36 k-points): 11 s on 4 vCPUs (Intel Xeon).", "Our DFT code, r²SCAN DFPT permittivity and Born charges with their ground state (16 atoms, 32 k-points): 3.0 min on 16 vCPUs (Intel Xeon).", "Our DFT code, r²SCAN DFPT Γ-point phonons with their ground state (16 atoms, 32 k-points): 17 min on 16 vCPUs (Intel Xeon)."]}}